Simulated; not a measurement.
{"step": "SiHI* → SiH* + I*", "face": "TaSi₂(10-12)", "about": "Part of a network of reactions for the thermal atomic layer deposition of TaSi2 on itself. The slab was cut from the crystal at rev-vdW-DF2's lattice (a = 4.800, c = 6.586 Å), and is 7.6 Å thick, with its lowest 52% of atoms held and Si outermost. In rev-vdW-DF2 it had the lowest surface energy of 24 endings of 6 low-index faces that aren't polar, each in its smallest cell, at chemical potentials midway between those of the film's equilibria with its two neighbouring solids. In rev-vdW-DF2's tests of this slab with Cl, CO and an adatom, a finer k-mesh than the energies' moved an energy of adsorption by up to 0.009 eV (0.6%), a wider cell (where the site was the same) by 0.01 eV (0.7%), and more held layers by 0.06 eV (3.8%), where the percentages are of those energies' mean size.", "method": "Plane-wave PAW DFT in our DFT code. rev-vdW-DF2 made the structures and vibrations, from starts that learned potentials proposed, and r²SCAN+rVV10, optB88-vdW and RPBE are single points on those structures. optB88-vdW is close kin to rev-vdW-DF2, so their agreement shows little, and RPBE has no dispersion, so it binds large fragments too weakly. A star marks what is adsorbed. Each fragment is alone in its cell on a clean face, where a film that grows is crowded and rough. Energies are electronic, with no zero-point energy unless they say so. The slab is Ta27Si60, with its lowest 45 atoms held, in a cell of 1.53 nm² by 25 Å, with a dipole correction. Its k-mesh is 2×2 shifted for structures and 3×3 shifted for energies, which are extrapolated from a Gaussian smearing of 0.2 eV. Each energy had a search for lower electronic states. rev-vdW-DF2's also tested for a magnet, and the other methods have spin only where it found one. Wavenumbers are with the slab held still, so by the reduced mass the stretch of a bond to one of its atoms is too low, by up to about half where that atom is much the lighter. Reactants and products are each at their lowest found, and apart, from runs that aren't among those timed here. Atoms count as bonded within 1.22 times the sum of their covalent radii plus 0.1 Å, and hollows of different stacking aren't told apart.", "search": "The learned potential PET-MAD began 18 scans and 40 guesses with the bonds half made, and refined the lowest, which it also tried at 24 other places. Another learned potential climbed from 32 copies of the lowest tops. DFT tried 4 of the lowest paths, and a lower one may exist. Moves between sites and conformers are taken to be faster than the step. One calculator jumped between all these structures, which is the likely cause of any warning on its trajectory's energy.", "known_errors": ["Against 15 barriers of small molecules on Ru, Rh, Ir and NiAl, derived from measurements (three are those of functionals that match molecular beams, one of them RPBE), the mean absolute error was 0.41 eV (46% of the mean size) in rev-vdW-DF2, 0.50 (55%) in r²SCAN+rVV10, 0.35 (39%) in optB88-vdW and 0.16 (18%) in RPBE. On average rev-vdW-DF2 put the 7 from the gas 0.56 eV (77%) too low, the 5 splittings on the surface 0.29 eV (31%) too low and the 3 recombinations 0.28 eV (22%) too high. In rev-vdW-DF2, 29 differences between them of over 0.2 eV (0.87 on average) were 58% off, and 86% had the right sign. So rev-vdW-DF2 missed our pass mark (0.2 eV and 25%, with differences under 50% off and 85% right in sign). RPBE met it. Trends between faces are barely tested. No measured case had a halogen, a precursor or a large ligand, or was on Mo or a silicide.", "A random 162 steps were searched again on PET-MAD alone, about three times as hard and from another seed. In rev-vdW-DF2 its top was over 0.1 eV lower (about 14% of a typical barrier) in 24, and that much higher in 11. Only 10 of the lower ones were converged saddles that lead to the products, and those were at most 0.5 eV lower.", "As a test of the program alone, VASP made r²SCAN+rVV10 single points on the same structures for 1099 steps of smaller fragments without spin. Its barriers differed from our DFT code's by a mean 0.004 eV (0.6% of their mean size), and by at most 0.03."], "outcome": "The top is a saddle that was converged on DFT's forces, with a negative curvature along its mode. DFT relaxations from its two sides gave the structures before and after it. Those could stop at 0.05 eV/Å, so either may be a shelf and no true minimum.", "top_above_the_reactants_eV": {"rev-vdW-DF2": 0.48, "r²SCAN+rVV10": 0.49, "optB88-vdW": 0.39, "RPBE": 0.53, "range": "0.14 eV, 30% of their mean size (0.10 eV without RPBE)"}, "reaction_energy_eV": {"rev-vdW-DF2": -0.61, "r²SCAN+rVV10": -0.65, "optB88-vdW": -0.62, "RPBE": -0.34, "range": "0.31 eV, 56% of their mean size (0.04 eV without RPBE)", "signs": "agree"}, "rates": {"about": "By transition-state theory, at kT/h over the highest in free energy of the top and the two sides, with no tunnelling, diffusion or count of equivalent paths. Where two fragments meet, a constant is per site, and is to be multiplied by both coverages. The adsorbate's atoms vibrate harmonically on a rigid slab, with imaginary modes and those under 50 cm⁻¹ raised to that, which understates the entropy of what is loosely bound.", "°C": [200, 300, 400], "forward": {"rev-vdW-DF2_zero_point_change_to_the_top_eV": 0.01, "rev-vdW-DF2_prefactor_over_the_top_at_300_°C_per_s": "2.6e+12", "log10_rate_constant_per_s": {"rev-vdW-DF2": [7.1, 8.1, 8.8], "r²SCAN+rVV10": [7.1, 8.0, 8.7], "optB88-vdW": [8.1, 8.9, 9.4], "RPBE": [6.6, 7.7, 8.4], "range": [1.5, 1.2, 1.0], "range_without_RPBE": [1.0, 0.9, 0.7]}}, "backward": {"rev-vdW-DF2_zero_point_change_to_the_top_eV": -0.01, "rev-vdW-DF2_prefactor_over_the_top_at_300_°C_per_s": "4.3e+12", "log10_rate_constant_per_s": {"rev-vdW-DF2": [1.0, 3.0, 4.5], "r²SCAN+rVV10": [0.5, 2.6, 4.1], "optB88-vdW": [1.9, 3.8, 5.1], "RPBE": [3.5, 5.1, 6.2], "range": [3.0, 2.5, 2.1], "range_without_RPBE": [1.4, 1.2, 1.0]}}}, "in_rev-vdW-DF2": {"apart": {"SiHI*": "Si to 2 Si and 2 Ta; H to 1 Ta", "I*": "I to 1 Si and 2 Ta", "SiH*": "Si to 2 Si and 2 Ta"}, "along_the_path": {"before": {"eV_against_the_top_on_the_structures_mesh": -0.13, "parting_Si1–I3_Å": 2.53, "bonded": "Si to 1 Si and 1 Ta"}, "top": {"eV_against_the_top_on_the_structures_mesh": 0.0, "parting_Si1–I3_Å": 2.71, "bonded": "Si to 1 Si and 1 Ta; I to 1 Si"}, "after": {"eV_against_the_top_on_the_structures_mesh": -0.21, "parting_Si1–I3_Å": 3.46, "bonded": "Si to 1 Si and 1 Ta; I to 1 Si and 1 Ta"}}, "at_the_top": {"bonds_to_the_slab_Å": {"Si1–Si(s)": [2.32], "Si1–Ta(s)": [2.57], "I3–Si(s)": [2.83]}, "own_bonds_Å": {"Si1–H2": 1.5, "Si1–I3": 2.71}, "bader_charge_e": -0.24, "bader_charges_e": {"Si1": 0.73, "H2": -0.61, "I3": -0.36}, "work_function_eV": {"clean": 4.94, "with_it": 4.72}, "d_band_centre_of_the_bonded_atoms_when_clean_eV": 0.61, "largest_move_of_a_slab_atom_Å": 0.24, "wavenumbers_cm-1": "30i 38 73 192 229 309 439 604 2109", "structure_Å": "Si1 0.00 0.00 1.14; H2 -0.76 0.34 2.38; I3 2.41 -0.28 2.34; Ta(s) -0.19 -1.04 -1.21; Si(s) 0.67 1.68 -0.32; Si(s) 2.13 -1.63 -0.12"}}, "notes_on_the_results": {"doubts": ["I* moves an atom of the slab by 1.39 Å, so it doesn't simply lie on the face as that was cut."]}, "run_times": ["a search for a fragment's poses with the learned potential PET-MAD (90 atoms): 213 s on 16 vCPUs (AMD EPYC).", "a search for a step's saddles with the learned potential PET-MAD (90 atoms): 1,151 s on 16 vCPUs (AMD EPYC).", "rev-vdW-DF2 search for a saddle and its ends in our DFT code, with the learned potential PET-MAD choosing the steps, 2 runs (90 atoms): 767 to 1,137 s each on 16 vCPUs (AMD EPYC).", "rev-vdW-DF2 relaxation of a slab in our DFT code (87 atoms): 36 s on 16 vCPUs (AMD EPYC).", "rev-vdW-DF2 single point on a slab in our DFT code, with a search for lower electronic states, 3 runs (87 to 90 atoms): 24 to 501 s each on 16 vCPUs (AMD EPYC).", "r²SCAN+rVV10 single point on a slab in our DFT code, with a search for lower electronic states, 2 runs (87 to 90 atoms): 135 to 277 s each on 16 vCPUs (AMD EPYC).", "optB88-vdW single point on a slab in our DFT code, with a search for lower electronic states, 2 runs (87 to 90 atoms): 43 to 84 s each on 16 vCPUs (AMD EPYC).", "RPBE single point on a slab in our DFT code, with a search for lower electronic states, 2 runs (87 to 90 atoms): 48 to 80 s each on 16 vCPUs (AMD EPYC).", "searches for saddles and their ends with a learned potential, and not DFT (90 atoms): 15 s on one shared H100.", "rev-vdW-DF2 force constants of an adsorbate by finite differences in our DFT code (90 atoms): 393 s on 16 vCPUs (AMD EPYC)."]}